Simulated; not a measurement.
{"material": "Ir(111) on LaAlO₃(10−10) (rhombohedral perovskite structure)", "family": "metal films on oxides and halides", "design": {"metal": "Ir(111)", "substrate": "LaAlO3(10-10)"}, "interface": "Ir(111) on LaAlO₃(10−10) (rhombohedral perovskite structure)", "metal_structure": "fcc", "model": "A clean film on a clean face, at 0 K. It is strained to a common cell with at least six of its atoms to a layer, and never to a smaller one or a multiple of that, even where the two lattices match, so it usually meets the face at many different sites. The work of adhesion is the work to part them, or twice the metal's surface energy if that is less. The contact angle follows from it by the Young–Dupré equation.", "method": "r²SCAN+rVV10 with PAW at 450 eV, in the DFT code. The learned potential PET-MAD searched for the face's reconstruction and the film's placing, and DFT relaxed the lowest that it found, with the ceramic's lower half held and the film's outer layers rigid. There is no dipole correction. Each material's crystal and surface energy, and an insulator's band edges, were calculated once beforehand, and aren't among this design's timed runs.", "check_against_measurements": {"summary": "The work of adhesion was compared with published wetting, mostly read at second hand (Harding 1970, Ogino 1973, Li 1992, Gladkikh 2015, and others). Nearly all is of liquid drops, whose works were divided by 0.78, the median ratio of the liquids' measured tensions to the calculated surface energies. On 46 pairs, changes were 0.73 J/m² off, against 0.84 for predicting none, but changes of substrate alone were no better than predicting none, and Fe, Co and Ni on silica came out about 1 J/m² too low. So the least change is supported only for a change of metal. A single contact angle, fitted to all pairs, does better, at 0.60. Pairs that reacted in the laboratory were left out, though some are allowed here, such as Ti on MgO. The angle was not scored, and the height and the barrier are unchecked. Three pairs that were found later, on Y₂O₃ and BaTiO₃, were missed by 0.4 to 0.6 J/m², and leave those figures nearly as they are. Only 16 of the listed crystals were compared, so the rest are unchecked, as are films of Sb, Bi and compounds.", "properties": {"work of adhesion": {"bar": "missed, with an error in a change of 0.73 J/m² where at most 0.45 was allowed, and 73% of signs right where 80% were needed", "least_change_taken_as_resolved": "0.8 J/m²"}}, "failed": {"a work of adhesion's change between two substrates": "an error in a change of 0.68 J/m², against a bar of 0.45 and 0.60 for predicting no change"}}, "work_of_adhesion_J_per_m2": 1.13, "work_to_part_J_per_m2": 1.13, "work_to_part_before_sides_relax_J_per_m2": 1.33, "work_to_part_by_PET_MAD_J_per_m2": 0.77, "given_back_as_sides_relax_J_per_m2": {"film": 0.05, "ceramic": 0.16}, "contact_angle_degrees": 128, "metal_surface_energy_J_per_m2": 2.91, "ceramic_surface_energy_mean_of_both_faces_J_per_m2": 1.86, "first_layer_above_highest_ceramic_atom_angstrom": 1.98, "first_layer_to_nearest_ceramic_atom": {"Ir–O": {"least_angstrom": 2.06, "mean_angstrom": 3.11, "film_atoms": 22, "film_atoms_near_the_least": 4, "near_means_within_angstrom": 0.35}, "Ir–La": {"least_angstrom": 3.02, "mean_angstrom": 3.78, "film_atoms": 22, "film_atoms_near_the_least": 4, "near_means_within_angstrom": 0.35}, "Ir–Al": {"least_angstrom": 3.24, "mean_angstrom": 3.98, "film_atoms": 22, "film_atoms_near_the_least": 6, "near_means_within_angstrom": 0.35}}, "in_the_top_angstrom_of_a_cell_of_the_bare_face": "2 O and 2 La", "area_angstrom2": 140.0, "film_principal_strains": [0.0291, -0.0286], "angle_as_laid_between_film_shortest_in_plane_bond_and_face_shortest_repeat_degrees": 0.0, "k_mesh": [5, 1, 1], "electron_barrier_with_HSE06_edges_eV": 2.55, "ceramic_HSE06_gap_on_its_mesh_eV": 5.29, "barrier_range_over_the_middle_atoms_eV": 0.36, "barrier_definition": "The bulk's HSE06 conduction edge, lined up on the electrostatic potential at the slab's middle atoms, less the slab's r²SCAN+rVV10 Fermi level. The range is the span of those atoms' line-ups. That span is between single sites of a thin, relaxed slab, and isn't the mean's error. In 173 test designs the innermost atoms alone moved the mean by at most about 0.25 eV.", "bulk_HSE06_and_r2SCAN_edges_seconds_on_16_CPUs": 36, "crystals": ["LaAlO₃ is indexed in R-3c, with a = 5.353 Å, c = 13.077 Å, as DFT relaxed it. It started from the Crystallography Open Database's entry 1521190, which PET-MAD relaxed first."], "structure_relaxed_by_PET_MAD": {"cell_angstrom": [[-2.028, 4.954, 0.0], [-24.205, -9.908, 0.0], [0.0, 0.0, 29.345]], "elements": ["O", "O", "O", "O", "O", "O", "La", "La", "La", "La", "Al", "Al", "Al", "Al", "O", "O", "O", "O", "O", "O", "O", "O", "O", "O", "O", "O", "La", "La", "La", "La", "Al", "Al", "Al", "Al", "O", "O", "O", "O", "O", "O", "O", "O", "O", "O", "O", "O", "La", "La", "La", "La", "Al", "Al", "Al", "Al", "O", "O", "O", "O", "O", "O", "O", "O", "O", "O", "O", "O", "La", "La", "La", "La", "Al", "Al", "Al", "Al", "O", "O", "O", "O", "O", "O", "O", "O", "O", "O", "O", "O", "La", "La", "La", "La", "Al", "Al", "Al", "Al", "O", "O", "O", "O", "O", "O", "O", "O", "O", "O", "O", "O", "La", "La", "La", "La", "Al", "Al", "Al", "Al", "O", "O", "O", "O", "O", "O", "Ir", "Ir", "Ir", "Ir", "Ir", "Ir", "Ir", "Ir", "Ir", "Ir", "Ir", "Ir", "Ir", "Ir", "Ir", "Ir", "Ir", "Ir", "Ir", "Ir", "Ir", "Ir", "Ir", "Ir", "Ir", "Ir", "Ir", "Ir", "Ir", "Ir", "Ir", "Ir", "Ir", "Ir", "Ir", "Ir", "Ir", "Ir", "Ir", "Ir", "Ir", "Ir", "Ir", "Ir", "Ir", "Ir", "Ir", "Ir", "Ir", "Ir", "Ir", "Ir", "Ir", "Ir", "Ir", "Ir", "Ir", "Ir", "Ir", "Ir", "Ir", "Ir", "Ir", "Ir", "Ir", "Ir", "Ir", "Ir", "Ir", "Ir", "Ir", "Ir", "Ir", "Ir", "Ir", "Ir", "Ir", "Ir", "Ir", "Ir", "Ir", "Ir", "Ir", "Ir", "Ir", "Ir", "Ir", "Ir"], "positions_angstrom": [[-9.143, -3.412, 5.501], [-21.245, -8.366, 5.501], [-4.887, 3.45, 5.5], [-16.99, -1.504, 5.5], [-2.165, 1.704, 6.619], [-14.267, -3.25, 6.619], [-9.204, 1.975, 6.414], [-21.306, -2.979, 6.414], [-1.154, -0.43, 6.414], [-13.257, -5.385, 6.414], [-4.099, -1.662, 6.667], [-16.202, -6.616, 6.667], [-12.167, 0.79, 6.666], [-24.27, -4.164, 6.666], [-8.427, -0.256, 6.62], [-20.53, -5.211, 6.62], [-12.676, -0.862, 6.94], [-24.778, -5.816, 6.94], [-5.618, -0.837, 6.94], [-17.72, -5.791, 6.94], [-6.52, 1.701, 7.312], [-18.623, -3.254, 7.312], [-11.534, -3.302, 7.31], [-23.637, -8.256, 7.31], [-11.018, 1.032, 8.05], [-23.121, -3.922, 8.05], [-4.028, 1.285, 8.011], [-16.13, -3.669, 8.011], [-10.05, -1.262, 8.011], [-22.152, -6.216, 8.011], [-1.026, 2.49, 7.869], [-13.128, -2.465, 7.869], [-7.066, -0.016, 7.87], [-19.168, -4.97, 7.87], [-3.108, -1.03, 8.05], [-15.211, -5.984, 8.05], [-7.554, -1.738, 8.636], [-19.656, -6.692, 8.636], [-2.582, 3.373, 8.636], [-14.684, -1.581, 8.636], [-1.46, 0.888, 8.992], [-13.562, -4.066, 8.992], [-8.498, 0.82, 8.993], [-20.601, -4.134, 8.993], [-5.961, 0.223, 9.473], [-18.064, -4.731, 9.473], [-11.146, -4.558, 9.594], [-23.248, -9.512, 9.594], [-7.12, 2.866, 9.595], [-19.222, -2.089, 9.595], [-10.082, 1.654, 9.596], [-22.185, -3.3, 9.596], [-2.006, -0.817, 9.596], [-14.108, -5.771, 9.596], [-12.173, -1.861, 9.473], [-24.276, -6.816, 9.473], [-4.518, 2.408, 10.194], [-16.621, -2.546, 10.194], [-9.612, -2.408, 10.194], [-21.715, -7.362, 10.194], [-10.575, 0.059, 10.508], [-22.685, -4.898, 10.475], [-3.477, -0.028, 10.501], [-15.58, -4.984, 10.476], [-2.965, 4.348, 11.165], [-15.075, -0.611, 11.168], [-8.011, -0.384, 11.052], [-20.1, -5.34, 11.002], [-1.954, 2.09, 11.033], [-14.055, -2.863, 11.041], [-5.057, 0.832, 11.082], [-17.153, -4.134, 11.065], [-11.102, -1.66, 11.088], [-23.216, -6.613, 11.067], [-7.146, -2.694, 11.17], [-19.245, -7.662, 11.14], [-11.671, -3.363, 11.656], [-23.713, -8.326, 11.64], [-6.63, 1.681, 11.649], [-18.739, -3.302, 11.647], [-5.556, -0.733, 12.014], [-17.656, -5.713, 11.951], [-12.566, -0.882, 12.002], [-24.67, -5.856, 11.987], [-10.019, -1.474, 12.705], [-22.158, -6.381, 12.667], [-3.072, -1.204, 12.664], [-15.178, -6.184, 12.61], [-11.115, 1.175, 12.682], [-23.232, -3.754, 12.594], [-26.192, -4.965, 12.756], [-14.123, -0.014, 12.765], [-6.034, -2.456, 12.761], [-18.142, -7.405, 12.724], [-4.13, 1.448, 12.693], [-16.247, -3.543, 12.658], [-8.561, 0.778, 13.328], [-20.689, -4.17, 13.31], [-1.492, 0.908, 13.319], [-13.703, -4.15, 13.372], [-2.463, 3.372, 13.698], [-14.564, -1.63, 13.668], [-7.495, -1.641, 13.696], [-19.579, -6.602, 13.614], [-6.709, 2.746, 14.028], [-18.828, -2.182, 13.994], [-12.061, -2.102, 14.298], [-24.112, -7.065, 14.31], [-6.018, 0.474, 14.308], [-18.197, -4.464, 14.244], [-8.982, -0.776, 14.045], [-21.054, -5.762, 13.933], [-2.898, 1.713, 14.001], [-15.078, -3.259, 14.014], [-10.979, -4.186, 14.026], [-22.995, -9.156, 14.009], [-3.72, 0.667, 15.111], [-16.146, -3.993, 15.176], [-10.387, -0.593, 15.075], [-22.149, -5.93, 15.234], [-10.576, -0.5, 17.127], [-11.577, 1.989, 17.286], [-13.354, -0.024, 17.266], [-15.059, -2.042, 17.291], [-14.401, 2.437, 17.305], [-16.058, 0.404, 17.292], [-17.832, -1.651, 17.282], [-19.621, -3.632, 17.258], [-18.756, 0.839, 17.166], [-20.611, -1.157, 17.263], [-22.314, -3.178, 17.305], [-24.139, -5.192, 17.314], [-23.428, -0.73, 17.16], [-25.142, -2.76, 17.339], [-26.846, -4.761, 17.254], [-28.561, -6.796, 17.29], [-27.863, -2.273, 17.242], [-29.614, -4.332, 17.142], [-31.379, -6.352, 17.284], [-8.855, 1.55, 17.277], [-32.385, -3.84, 17.326], [-9.854, 4.017, 17.218], [-9.124, 0.003, 19.432], [-10.126, 2.49, 19.469], [-11.835, 0.447, 19.425], [-13.601, -1.552, 19.474], [-12.867, 2.937, 19.443], [-14.609, 0.91, 19.48], [-16.369, -1.118, 19.471], [-18.088, -3.164, 19.427], [-17.368, 1.367, 19.471], [-19.112, -0.656, 19.426], [-20.846, -2.679, 19.483], [-22.586, -4.714, 19.466], [-21.908, -0.215, 19.394], [-23.6, -2.237, 19.463], [-25.361, -4.264, 19.481], [-27.095, -6.288, 19.469], [-26.377, -1.789, 19.482], [-28.137, -3.82, 19.414], [-29.838, -5.836, 19.433], [-31.588, -7.866, 19.49], [-30.844, -3.367, 19.457], [-32.593, -5.391, 19.472], [-7.62, 0.511, 21.631], [-8.634, 2.988, 21.631], [-10.373, 0.962, 21.631], [-12.113, -1.065, 21.631], [-11.387, 3.439, 21.631], [-13.127, 1.412, 21.631], [-14.866, -0.615, 21.631], [-16.606, -2.641, 21.631], [-15.88, 1.862, 21.631], [-17.62, -0.164, 21.631], [-19.359, -2.191, 21.631], [-21.099, -4.218, 21.631], [-20.373, 0.286, 21.631], [-22.113, -1.741, 21.631], [-23.852, -3.767, 21.631], [-25.592, -5.794, 21.631], [-24.866, -1.29, 21.631], [-26.606, -3.317, 21.631], [-28.345, -5.344, 21.631], [-30.085, -7.37, 21.631], [-29.359, -2.867, 21.631], [-31.099, -4.893, 21.631], [-10.615, -0.54, 23.845], [-11.629, 1.937, 23.845], [-13.369, -0.089, 23.845], [-15.108, -2.116, 23.845], [-14.383, 2.388, 23.845], [-16.122, 0.361, 23.845], [-17.862, -1.666, 23.845], [-19.601, -3.692, 23.845], [-18.876, 0.811, 23.845], [-20.615, -1.215, 23.845], [-22.355, -3.242, 23.845], [-24.094, -5.269, 23.845], [-23.369, -0.765, 23.845], [-25.108, -2.792, 23.845], [-26.848, -4.818, 23.845], [-28.587, -6.845, 23.845], [-27.862, -2.341, 23.845], [-29.601, -4.368, 23.845], [-31.341, -6.395, 23.845], [-8.876, 1.487, 23.845], [-32.355, -3.918, 23.845], [-9.89, 3.964, 23.845]]}, "structure_relaxed_by_DFT": {"cell_angstrom": [[-2.028, 4.954, 0.0], [-24.205, -9.908, 0.0], [0.0, 0.0, 29.345]], "elements": ["O", "O", "O", "O", "O", "O", "La", "La", "La", "La", "Al", "Al", "Al", "Al", "O", "O", "O", "O", "O", "O", "O", "O", "O", "O", "O", "O", "La", "La", "La", "La", "Al", "Al", "Al", "Al", "O", "O", "O", "O", "O", "O", "O", "O", "O", "O", "O", "O", "La", "La", "La", "La", "Al", "Al", "Al", "Al", "O", "O", "O", "O", "O", "O", "O", "O", "O", "O", "O", "O", "La", "La", "La", "La", "Al", "Al", "Al", "Al", "O", "O", "O", "O", "O", "O", "O", "O", "O", "O", "O", "O", "La", "La", "La", "La", "Al", "Al", "Al", "Al", "O", "O", "O", "O", "O", "O", "O", "O", "O", "O", "O", "O", "La", "La", "La", "La", "Al", "Al", "Al", "Al", "O", "O", "O", "O", "O", "O", "Ir", "Ir", "Ir", "Ir", "Ir", "Ir", "Ir", "Ir", "Ir", "Ir", "Ir", "Ir", "Ir", "Ir", "Ir", "Ir", "Ir", "Ir", "Ir", "Ir", "Ir", "Ir", "Ir", "Ir", "Ir", "Ir", "Ir", "Ir", "Ir", "Ir", "Ir", "Ir", "Ir", "Ir", "Ir", "Ir", "Ir", "Ir", "Ir", "Ir", "Ir", "Ir", "Ir", "Ir", "Ir", "Ir", "Ir", "Ir", "Ir", "Ir", "Ir", "Ir", "Ir", "Ir", "Ir", "Ir", "Ir", "Ir", "Ir", "Ir", "Ir", "Ir", "Ir", "Ir", "Ir", "Ir", "Ir", "Ir", "Ir", "Ir", "Ir", "Ir", "Ir", "Ir", "Ir", "Ir", "Ir", "Ir", "Ir", "Ir", "Ir", "Ir", "Ir", "Ir", "Ir", "Ir", "Ir", "Ir"], "positions_angstrom": [[-9.143, -3.412, 5.501], [-21.245, -8.366, 5.501], [-4.887, 3.45, 5.5], [-16.99, -1.504, 5.5], [-2.165, 1.704, 6.619], [-14.267, -3.25, 6.619], [-9.204, 1.975, 6.414], [-21.306, -2.979, 6.414], [-1.154, -0.43, 6.414], [-13.257, -5.385, 6.414], [-4.099, -1.662, 6.667], [-16.202, -6.616, 6.667], [-12.167, 0.79, 6.666], [-24.27, -4.164, 6.666], [-8.427, -0.256, 6.62], [-20.53, -5.211, 6.62], [-12.676, -0.862, 6.94], [-24.778, -5.816, 6.94], [-5.618, -0.837, 6.94], [-17.72, -5.791, 6.94], [-6.52, 1.701, 7.312], [-18.623, -3.254, 7.312], [-11.534, -3.302, 7.31], [-23.637, -8.256, 7.31], [-11.018, 1.032, 8.05], [-23.121, -3.922, 8.05], [-4.028, 1.285, 8.011], [-16.13, -3.669, 8.011], [-10.05, -1.262, 8.011], [-22.152, -6.216, 8.011], [-1.026, 2.49, 7.869], [-13.128, -2.465, 7.869], [-7.066, -0.016, 7.87], [-19.168, -4.97, 7.87], [-3.108, -1.03, 8.05], [-15.211, -5.984, 8.05], [-7.554, -1.738, 8.636], [-19.656, -6.692, 8.636], [-2.582, 3.373, 8.636], [-14.684, -1.581, 8.636], [-1.46, 0.888, 8.992], [-13.562, -4.066, 8.992], [-8.498, 0.82, 8.993], [-20.601, -4.134, 8.993], [-5.961, 0.223, 9.473], [-18.064, -4.731, 9.473], [-11.146, -4.558, 9.594], [-23.248, -9.512, 9.594], [-7.12, 2.866, 9.595], [-19.222, -2.089, 9.595], [-10.082, 1.654, 9.596], [-22.185, -3.3, 9.596], [-2.006, -0.817, 9.596], [-14.108, -5.771, 9.596], [-12.173, -1.861, 9.473], [-24.276, -6.816, 9.473], [-4.518, 2.408, 10.194], [-16.621, -2.546, 10.194], [-9.612, -2.408, 10.194], [-21.715, -7.362, 10.194], [-10.58, 0.066, 10.528], [-22.689, -4.892, 10.492], [-3.475, -0.032, 10.52], [-15.578, -4.99, 10.489], [-2.963, 4.35, 11.167], [-15.075, -0.608, 11.167], [-8.021, -0.393, 11.06], [-20.113, -5.349, 11.007], [-1.974, 2.091, 11.038], [-14.071, -2.867, 11.046], [-5.06, 0.837, 11.079], [-17.158, -4.134, 11.06], [-11.102, -1.662, 11.084], [-23.218, -6.615, 11.063], [-7.146, -2.691, 11.175], [-19.244, -7.662, 11.14], [-11.675, -3.364, 11.66], [-23.715, -8.327, 11.634], [-6.634, 1.679, 11.652], [-18.745, -3.302, 11.641], [-5.565, -0.726, 12.018], [-17.672, -5.711, 11.95], [-12.574, -0.891, 12.003], [-24.674, -5.866, 11.993], [-10.019, -1.48, 12.705], [-22.164, -6.38, 12.671], [-3.063, -1.18, 12.707], [-15.169, -6.172, 12.637], [-11.104, 1.17, 12.721], [-23.216, -3.753, 12.622], [-26.191, -4.956, 12.743], [-14.128, -0.012, 12.757], [-6.038, -2.451, 12.759], [-18.139, -7.405, 12.714], [-4.132, 1.46, 12.695], [-16.26, -3.551, 12.659], [-8.572, 0.778, 13.326], [-20.688, -4.175, 13.296], [-1.49, 0.928, 13.305], [-13.711, -4.136, 13.36], [-2.488, 3.382, 13.686], [-14.606, -1.625, 13.652], [-7.508, -1.644, 13.692], [-19.595, -6.622, 13.598], [-6.72, 2.747, 14.025], [-18.826, -2.183, 13.983], [-12.08, -2.107, 14.252], [-24.125, -7.056, 14.267], [-6.02, 0.479, 14.274], [-18.202, -4.466, 14.207], [-8.989, -0.776, 14.043], [-21.052, -5.762, 13.922], [-2.895, 1.719, 13.997], [-15.092, -3.258, 14.005], [-10.992, -4.202, 14.031], [-23.001, -9.144, 13.998], [-3.69, 0.619, 15.072], [-16.153, -3.996, 15.166], [-10.414, -0.573, 15.047], [-22.141, -5.893, 15.226], [-10.572, -0.506, 17.106], [-11.583, 1.978, 17.22], [-13.364, -0.019, 17.205], [-15.06, -2.048, 17.235], [-14.397, 2.436, 17.232], [-16.063, 0.393, 17.234], [-17.861, -1.644, 17.217], [-19.623, -3.639, 17.198], [-18.772, 0.851, 17.154], [-20.6, -1.178, 17.204], [-22.328, -3.192, 17.234], [-24.134, -5.2, 17.251], [-23.414, -0.733, 17.148], [-25.13, -2.772, 17.268], [-26.839, -4.788, 17.206], [-28.57, -6.806, 17.224], [-27.864, -2.295, 17.186], [-29.624, -4.34, 17.113], [-31.362, -6.37, 17.22], [-8.859, 1.543, 17.218], [-32.373, -3.858, 17.251], [-9.863, 4.004, 17.175], [-9.119, -0.005, 19.368], [-10.125, 2.478, 19.389], [-11.843, 0.441, 19.363], [-13.594, -1.564, 19.404], [-12.865, 2.929, 19.368], [-14.606, 0.9, 19.412], [-16.369, -1.128, 19.389], [-18.09, -3.173, 19.36], [-17.366, 1.355, 19.401], [-19.113, -0.671, 19.37], [-20.857, -2.695, 19.408], [-22.588, -4.732, 19.396], [-21.894, -0.227, 19.343], [-23.6, -2.25, 19.396], [-25.364, -4.277, 19.421], [-27.099, -6.302, 19.393], [-26.375, -1.8, 19.402], [-28.123, -3.832, 19.353], [-29.839, -5.851, 19.369], [-31.593, -7.877, 19.421], [-30.84, -3.382, 19.382], [-32.58, -5.403, 19.402], [-7.62, 0.498, 21.568], [-8.634, 2.976, 21.568], [-10.373, 0.949, 21.568], [-12.113, -1.078, 21.568], [-11.387, 3.426, 21.568], [-13.127, 1.399, 21.568], [-14.866, -0.628, 21.568], [-16.606, -2.654, 21.568], [-15.88, 1.85, 21.568], [-17.62, -0.177, 21.568], [-19.359, -2.204, 21.568], [-21.099, -4.231, 21.568], [-20.373, 0.273, 21.568], [-22.113, -1.754, 21.568], [-23.852, -3.78, 21.568], [-25.592, -5.807, 21.568], [-24.866, -1.303, 21.568], [-26.606, -3.33, 21.568], [-28.345, -5.356, 21.568], [-30.085, -7.383, 21.568], [-29.359, -2.879, 21.568], [-31.099, -4.906, 21.568], [-10.615, -0.552, 23.782], [-11.629, 1.925, 23.782], [-13.369, -0.102, 23.782], [-15.108, -2.129, 23.782], [-14.383, 2.375, 23.782], [-16.122, 0.348, 23.782], [-17.862, -1.678, 23.782], [-19.601, -3.705, 23.782], [-18.876, 0.799, 23.782], [-20.615, -1.228, 23.782], [-22.355, -3.255, 23.782], [-24.094, -5.282, 23.782], [-23.369, -0.778, 23.782], [-25.108, -2.804, 23.782], [-26.848, -4.831, 23.782], [-28.587, -6.858, 23.782], [-27.862, -2.354, 23.782], [-29.601, -4.381, 23.782], [-31.341, -6.407, 23.782], [-8.876, 1.474, 23.782], [-32.355, -3.93, 23.782], [-9.89, 3.951, 23.782]]}, "run_times": ["search of a film's placings with PET-MAD (208 atoms): 184 s on 16 vCPUs (AMD EPYC).", "r²SCAN+rVV10 relaxation of a slab, 5 runs (88 to 208 atoms): 75 to 835 s each on 16 vCPUs (AMD EPYC).", "r²SCAN+rVV10 levels of a slab (208 atoms): 280 s on 16 vCPUs (AMD EPYC)."]}